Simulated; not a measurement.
{"reaction": "Rh(MeCp)(chd) + H2 → RhH(chd) + MeCpH", "what": "Exchange of MeCp in (1,3-cyclohexadiene)(methylcyclopentadienyl)rhodium with H2, in the gas", "ligands": {"MeCp": "methylcyclopentadienyl", "chd": "1,3-cyclohexadiene"}, "about": "Each species is calculated as one uncharged molecule in vacuum, in its lowest form found, whatever its form in a real solid, liquid or vapour. Molecules are chosen to fill series, and some have never been made.", "series": ["Exchange of MeCp in M(MeCp)(chd) with H2, in the gas", "Exchange of X in Rh(chd)X with H2, in the gas"], "method": {"program": "The DFT code, in Gaussian basis sets, with all electrons and scalar relativity (X2C).", "structures": "Shapes, conformers and spins were searched with the learned potential OrbMol-v2. The lowest few of each spin were then relaxed in PBE0-D3(BJ), which also gave the harmonic vibrations. That used x2c-TZVPPall on C and H, and the energies' basis on other atoms.", "energies": "Single points on those structures, each with a search for lower electronic states, in x2c-TZVPPall (quadruple zeta from K on) with added diffuse functions, and with no counterpoise correction. Open shells are unrestricted, and so is a singlet where that lowers it. Each species has the spin that is lowest in ωB97M-V, which is the main method. ωB97M(2) is a double hybrid. Its second-order term can fail badly for a partly filled d shell, above all in the first row.", "CCSD(T)": "On restricted Hartree–Fock orbitals, in x2c-TZVPPall, plus MP2's change on going to x2c-QZVPPall with added diffuse functions. Hf to Hg instead have cc-pwCVTZ-PP and cc-pwCVQZ-PP, with core potentials. The valence is correlated, with any shells just under it, and the rest is frozen. It isn't extrapolated to a complete basis.", "thermal_terms": "An ideal gas at 1 bar, of rigid rotors with PBE0-D3(BJ)'s unscaled harmonic vibrations. The entropy of modes under about 100 cm⁻¹ is damped by Grimme's formula. Only one conformer counts, so entropies and free energies of floppy molecules are rough. All the methods share these terms, and the spin–orbit shift.", "charges_and_bond_orders": "Intrinsic charges and spin populations come from the DFT code's own form of intrinsic atomic orbitals, and bond orders are Wiberg–Mayer indices in similar orbitals.", "spin_orbit_coupling": "Its shift is that of self-consistent two-component PBE0, in a triple-zeta basis with spin–orbit core potentials on heavy atoms. A light degenerate radical has its first-order lowering instead, and a free F, Cl or Br atom has its hydride's shift plus that lowering (an atom's from the DFT code's built-in PBE atom)."}, "check_against_measurements": "This reaction counts as unchecked, as the check had too few cases like it. On 30 measured exchange enthalpies (nearly all the mean, per ligand, of replacing all of a centre's halides, methyls or hydrides with HF or water), ωB97M-V is off by a mean of 5 kJ/mol (11%), and passes the marks that were set beforehand.", "check_of_the_search": "Of 139 random reactions that were searched again, with 2.5 times the effort and other random starts, 0 of 263 species and 2 of 32 saddles came out over 4 kJ/mol lower. The largest fall in a barrier was 41 kJ/mol (13%). The reaction enthalpies moved by a mean of 0.1 kJ/mol (0.04%). That leaves out 1 whose repeat hadn't ended.", "products_less_reactants": {"enthalpy_at_298_K_kJ_per_mol": {"ωB97M-V": 233.4, "PBE0-D3(BJ)": 235.7, "r²SCAN-D4": 240.6, "ωB97M(2)": 273.7, "CCSD(T)": 256.9}, "agreement": "The 5 values agree on its sign. They span 40 kJ/mol, or 17% of ωB97M-V's.", "its_parts_kJ_per_mol": {"ωB97M-V electronic energy": 225.5, "spin–orbit shift": -0.3, "PBE0-D3(BJ) zero-point energy": 13.4, "heating to 298 K": -5.3}, "PBE0-D3(BJ)_entropy_at_298_K_J_per_mol_K": 81, "ωB97M-V_Gibbs_energy_at_1_bar_kJ_per_mol": {"298 K": 209, "500 K": 192, "700 K": 176}, "D3(BJ)_dispersion's_part_of_PBE0's_value_kJ_per_mol": 18.0}, "barrier": {"path": "One step, in the reactant's spin, in which one molecule of the co-reactant binds to the centre, and passes a hydrogen to the leaving ligand's donor atom. No other mechanism was searched, and one may be faster. Oxidative addition followed by reductive elimination, a common path on a centre with d electrons to spare, wasn't searched.", "search": "It's the lowest found in 24 tries with the learned potential OrbMol-v2, refined in PBE0-D3(BJ). Only the potential's own saddle, which lies close by, was followed downhill to both sides.", "check_against_measurements": "This kind of step is unchecked, as the check had no such case. A check on 9 measured activation energies (of β-hydride elimination from alkyls of B, Al and Ga, and of the decay of SiH4, Si2H6 and GeH4) missed its marks, as only 5 gave a saddle in PBE0. With ωB97M-V added for such saddles, 9 of the same cases give one, and ωB97M-V is off by a mean of 10 kJ/mol (6.3%), and most on Si2H6, whose saddle lies under its products. Its changes between like molecules are 83% off, and too few are clear for a verdict.", "notes": ["In enthalpy the saddle lies below the separate products, so parting those takes more than this barrier."], "from_the_separate_reactants_to_the_saddle_without_tunnelling": {"enthalpy_at_298_K_kJ_per_mol": {"ωB97M-V": 179.1, "PBE0-D3(BJ)": 158.0, "r²SCAN-D4": 150.6, "ωB97M(2)": 190.2, "CCSD(T)": 182.6}, "agreement": "The 5 values agree on its sign. They span 40 kJ/mol, or 22% of ωB97M-V's.", "its_parts_kJ_per_mol": {"ωB97M-V electronic energy": 179.6, "spin–orbit shift": 0.0, "PBE0-D3(BJ) zero-point energy": 5.0, "heating to 298 K": -5.5}, "PBE0-D3(BJ)_entropy_at_298_K_J_per_mol_K": -107, "ωB97M-V_Gibbs_energy_at_1_bar_kJ_per_mol": {"298 K": 211, "500 K": 235, "700 K": 259}, "D3(BJ)_dispersion's_part_of_PBE0's_value_kJ_per_mol": -3.7}, "saddle_in_PBE0-D3(BJ)": {"imaginary_wavenumber_cm⁻¹": 1049, "breaking": [{"bond": "H–H", "length_Å": 1.219, "order": 0.26}, {"bond": "Rh–C", "length_Å": 2.627, "order": 0.07}], "forming": [{"bond": "C–H", "length_Å": 1.464, "order": 0.41}, {"bond": "Rh–H", "length_Å": 1.62, "order": 0.47}], "moving_hydrogen's_intrinsic_charge_e": 0.11, "centre's_intrinsic_charge_e": 0.51, "atoms_Å": "Rh 0.000 0.000 0.000; C 0.792 -2.504 0.063; C 1.027 -2.863 1.433; C 2.346 -3.277 1.984; C -0.070 -2.444 2.151; C -1.067 -1.936 1.273; C -0.607 -2.072 -0.047; H 1.374 -2.859 -0.778; H 2.823 -4.045 1.371; H 2.237 -3.672 2.995; H 3.039 -2.429 2.039; H -0.149 -2.457 3.230; H -2.073 -1.664 1.560; H -1.215 -2.177 -0.933; C -0.298 0.888 -2.817; C 0.928 1.637 -2.283; C 0.905 1.744 -0.780; C -0.288 2.055 -0.087; C -1.464 1.428 -0.617; C -1.308 0.618 -1.738; H -0.777 1.457 -3.623; H 0.001 -0.064 -3.262; H 1.845 1.133 -2.592; H 0.979 2.647 -2.708; H 1.835 2.061 -0.320; H -0.320 2.622 0.833; H -2.392 1.450 -0.058; H -2.146 -0.013 -2.014; H 1.222 -0.152 1.053; H 1.284 -1.160 0.369"}}, "rates": {"method": "Transition-state theory for this one path, with no tunnelling or recrossing, for a free precursor molecule in 100 Pa of the co-reactant. It's capped where the step or its reverse would outrun the collisions of hard spheres 5 Å across. Oxidative addition followed by reductive elimination, a common path on a centre with d electrons to spare, wasn't searched. It's the forward rate alone, in the high-pressure limit, so a small molecule at a reactor's pressure can be far slower, and a surface far faster. The rates aren't checked against measurements, and an error of 10 kJ/mol changes one 8-fold at 300 °C. The methods share their entropies, whose error can be tenfold too, and isn't in the spread.", "200 °C": {"log10_of_the_rate_per_s": {"ωB97M-V": -15.6, "PBE0-D3(BJ)": -15.0, "r²SCAN-D4": -15.5, "ωB97M(2)": -19.2, "CCSD(T)": -17.3}, "spread_across_methods_in_powers_of_ten": 4.2, "in_ωB97M-V": {"set_by": "the saddle", "ΔH_kJ_per_mol": 177, "log10_of_the_prefactor_of_exp(−ΔH/RT)_per_s": 4.0}}, "300 °C": {"log10_of_the_rate_per_s": {"ωB97M-V": -12.1, "PBE0-D3(BJ)": -10.5, "r²SCAN-D4": -11.0, "ωB97M(2)": -14.0, "CCSD(T)": -12.5}, "spread_across_methods_in_powers_of_ten": 3.5, "in_ωB97M-V": {"set_by": "the saddle", "ΔH_kJ_per_mol": 176, "log10_of_the_prefactor_of_exp(−ΔH/RT)_per_s": 3.9}}, "400 °C": {"log10_of_the_rate_per_s": {"ωB97M-V": -9.7, "PBE0-D3(BJ)": -8.1, "r²SCAN-D4": -7.8, "ωB97M(2)": -10.6, "CCSD(T)": -10.0}, "spread_across_methods_in_powers_of_ten": 2.8, "in_ωB97M-V": {"set_by": "the saddle", "ΔH_kJ_per_mol": 176, "log10_of_the_prefactor_of_exp(−ΔH/RT)_per_s": 3.9}}}, "species": [{"species": "Rh(MeCp)(chd)", "name": "(1,3-cyclohexadiene)(methylcyclopentadienyl)rhodium", "formula": "C12H15Rh", "spin": "singlet", "spins_tried": ["singlet", "triplet"], "starts_relaxed": {"by the learned potential": 54, "by DFT, until clearly higher": 5}, "in_PBE0-D3(BJ)": {"bonds_to_the_centre": [{"ligand": "MeCp", "count": 1, "binds": "by 5 of its 5 possible donor atoms", "distances_Å": {"Rh–C": [2.191, 2.192, 2.204, 2.262, 2.265]}, "sum_of_those_bonds'_orders": 1.15, "ligand's_intrinsic_charge_e": -0.37}, {"ligand": "chd", "count": 1, "binds": "by 4 of its 4 possible donor atoms", "distances_Å": {"Rh–C": [2.088, 2.09, 2.12, 2.123]}, "sum_of_those_bonds'_orders": 1.84, "ligand's_intrinsic_charge_e": -0.32}], "angles_degrees": {"MeCp–Rh–chd": [176]}, "centre's_charge_e": {"intrinsic": 0.69, "Bader": 0.47}, "dipole_moment_D": 0.49, "highest_filled_level_eV": -5.53, "orbital_gap_eV": 5.29, "zero_point_energy_kJ_per_mol": 622.9, "entropy_at_298_K_J_per_mol_K": 451, "strongest_harmonic_infrared_bands_[cm⁻¹,km/mol]": [[817, 40], [3024, 126], [3046, 34], [3090, 31], [3142, 37]], "atoms_Å": "Rh 0.000 0.000 0.000; C 0.014 -1.464 1.725; C 0.495 -2.081 0.532; C 1.827 -2.724 0.353; C -0.569 -2.074 -0.418; C -1.674 -1.403 0.180; C -1.320 -1.050 1.511; H 0.586 -1.332 2.631; H 1.796 -3.769 0.675; H 2.136 -2.705 -0.692; H 2.592 -2.218 0.943; H -0.540 -2.509 -1.404; H -2.630 -1.223 -0.288; H -1.953 -0.541 2.221; C 0.129 1.510 -2.599; C 1.567 1.057 -2.340; C 1.769 0.778 -0.871; C 1.255 1.664 0.121; C -0.083 2.084 -0.121; C -0.652 1.539 -1.309; H 0.107 2.501 -3.068; H -0.366 0.831 -3.297; H 1.791 0.150 -2.906; H 2.286 1.814 -2.677; H 2.693 0.265 -0.621; H 1.770 1.901 1.043; H -0.641 2.659 0.608; H -1.726 1.659 -1.422"}}, {"species": "H2", "name": "hydrogen", "formula": "H2", "smiles": "[H][H]", "spin": "singlet"}, {"species": "RhH(chd)", "name": "(1,3-cyclohexadiene)hydridorhodium", "formula": "C6H9Rh", "spin": "singlet", "spins_tried": ["singlet", "triplet"], "starts_relaxed": {"by the learned potential": 46, "by DFT, until clearly higher": 5}, "in_PBE0-D3(BJ)": {"bonds_to_the_centre": [{"ligand": "H", "count": 1, "distances_Å": {"Rh–H": 1.598}, "bond_order": 0.71, "relaxed_force_constant_N_per_m": 198, "ligand's_intrinsic_charge_e": -0.27}, {"ligand": "chd", "count": 1, "binds": "by 4 of its 4 possible donor atoms", "distances_Å": {"Rh–C": [2.017, 2.061, 2.166, 2.308]}, "sum_of_those_bonds'_orders": 1.85, "ligand's_intrinsic_charge_e": -0.09}], "angles_degrees": {"H–Rh–chd": [133]}, "centre's_charge_e": {"intrinsic": 0.36, "Bader": 0.3}, "dipole_moment_D": 2.42, "highest_filled_level_eV": -5.79, "orbital_gap_eV": 4.12, "zero_point_energy_kJ_per_mol": 346.0, "entropy_at_298_K_J_per_mol_K": 349, "strongest_harmonic_infrared_bands_[cm⁻¹,km/mol]": [[420, 30], [828, 33], [1962, 391], [3023, 39], [3047, 29]], "atoms_Å": "Rh 0.000 0.000 0.000; H -0.462 -1.186 0.967; C 1.145 2.630 0.425; C 1.898 1.742 1.417; C 1.742 0.284 1.064; C 1.993 -0.139 -0.273; C 1.555 0.786 -1.287; C 0.900 1.934 -0.883; H 1.690 3.565 0.248; H 0.179 2.926 0.846; H 2.968 1.987 1.413; H 1.545 1.923 2.433; H 1.951 -0.426 1.856; H 2.444 -1.088 -0.534; H 1.559 0.483 -2.327; H 0.374 2.505 -1.641"}}, {"species": "MeCpH", "name": "1-methylcyclopentadiene", "formula": "C6H8", "smiles": "CC1=CC=CC1", "spin": "singlet"}], "run_times": ["search over shapes, conformers and spins, with the learned potential OrbMol-v2, 4 runs (2 to 28 atoms): 10 to 341 s each on 4 vCPUs (AMD EPYC).", "PBE0-D3(BJ) relaxations and vibrations, in the DFT code (28 atoms): 587 s on 16 vCPUs (AMD EPYC).", "single points in four functionals, with PBE0's charges and bond orders, in the DFT code, 2 runs (28 to 30 atoms): 186 to 212 s each on 16 vCPUs (AMD EPYC).", "PBE0-D3(BJ) relaxations and vibrations, in the DFT code, 2 runs (2 to 14 atoms): 3 to 38 s each on 4 vCPUs (AMD EPYC).", "single points in four functionals, with PBE0's charges and bond orders, in the DFT code, 2 runs (2 to 14 atoms): 10 to 54 s each on 4 vCPUs (AMD EPYC).", "PBE0-D3(BJ) relaxations and vibrations, in the DFT code (16 atoms): 281 s on 8 vCPUs (AMD EPYC).", "single points in four functionals, with PBE0's charges and bond orders, in the DFT code (16 atoms): 414 s on 8 vCPUs (AMD EPYC).", "PBE0 single points without and with spin–orbit coupling, in the DFT code, 2 runs (28 to 30 atoms): 37 to 51 s each on 8 vCPUs (AMD EPYC).", "CCSD(T) in a triple-zeta basis, and MP2 in a quadruple-zeta one, in the DFT code, 2 runs (28 to 30 atoms): 75 to 101 s each on one H100.", "PBE0 single points without and with spin–orbit coupling, in the DFT code, 3 runs (2 to 16 atoms): 3 to 19 s each on 4 vCPUs (AMD EPYC).", "CCSD(T) in a triple-zeta basis, and MP2 in a quadruple-zeta one, in the DFT code (2 atoms): 3 s on 4 vCPUs (AMD EPYC).", "CCSD(T) in a triple-zeta basis, and MP2 in a quadruple-zeta one, in the DFT code, 2 runs (14 to 16 atoms): 27 to 251 s each on 16 vCPUs (AMD EPYC).", "search for the saddle point, with the learned potential OrbMol-v2 (30 atoms): 672 s on 4 vCPUs (AMD EPYC).", "PBE0-D3(BJ) saddle search and vibrations, in the DFT code (30 atoms): 154 s on 16 vCPUs (AMD EPYC)."]}